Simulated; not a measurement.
{"formula": "Pb3O4", "space_group": "P4_2/mbc", "property": "an insulator's quasiparticle gap, as photoemission measures it", "method": {"name": "G₀W₀, starting from the crystal as relaxed in r²SCAN", "program": "dft", "settings": {"start": "HSE06"}, "as_run": ["G₀W₀ from HSE06, by the DFT code, on the structure that r²SCAN relaxed in the DFT code, with the screening's full dependence on frequency and without spin–orbit coupling or phonons."], "by_quantity": ["band gap, least direct gap: G₀W₀ from HSE06"], "in_general": "One step of many-body perturbation theory corrects a starting functional's band edges for screened exchange and correlation. Excitons, phonons and spin–orbit coupling, which usually lower absorption edges, are left out. Started from r²SCAN it averaged 0.1 eV above 24 simple solids' measured gaps, and started from HSE06 0.3, scattering by 0.2. From r²SCAN, shallow filled d levels left gaps too narrow, by 1.4 eV in CuCl and 0.5 in ZnO, probably partly because our basis is incomplete. The DFT code calculates the quasiparticle levels. Our own scripts extrapolate them in plane waves and k-points, interpolate the corrections onto the crystal's denser bands, and for heavy atoms may estimate spin–orbit coupling from its effect in r²SCAN."}, "notes": ["G₀W₀ from HSE06, by the DFT code, on the structure that r²SCAN relaxed in the DFT code, with the screening's full dependence on frequency and without spin–orbit coupling or phonons."], "structure": {"cell": {"a": 8.902, "c": 6.631}, "sites": [["Pb", "4d", 0, 0.5, 0.25], ["Pb", "8h", 0.1453, 0.1641, 0], ["O", "8g", 0.3289, 0.8289, 0.25], ["O", "8h", 0.0945, 0.6342, 0]], "relaxed_in": "r²SCAN", "starting_structure": "a measured one from the Crystallography Open Database"}, "values": {"band_gap_by_G₀W₀_from_HSE06_in_eV": 2.8, "least_direct_gap_by_G₀W₀_from_HSE06_in_eV": 2.88, "excess_of_the_least_direct_gap_over_the_band_gap_by_G₀W₀_from_HSE06_in_eV": 0.08}, "notes_on_the_results": {"notes": ["Band gap by G₀W₀: 2.80 eV, indirect, from M to Γ. The least direct gap is 2.88 eV, at Γ.", "In HSE06, G₀W₀'s two edge states lie 2.09 eV apart. With bare exact exchange in place of HSE06's exchange and correlation they would lie 7.7 eV apart, so screening takes back 4.9 eV. The quasiparticles' weights Z are 0.78 at the top and 0.81 at the bottom.", "Convergence: 16 k-points, with the screening and the empty bands cut off at 100 eV, give an unconverged 2.63 eV. Extrapolating the mesh, from 8 and 16 points, changes that by −0.01 eV. Extrapolating the basis, by runs with harder PAW files and cutoffs of up to 260 eV on a coarser mesh, from r²SCAN, and by a remainder that is fitted to higher cutoffs in small cells, changes it by +0.17 eV. The numerical error is about ±0.06 eV, mostly from the basis.", "Spin–orbit coupling narrows r²SCAN's gap by 0.04 eV."], "on_the_method": {"caveats": ["The numerical error is about ±0.06 eV, mostly from the basis."], "uncertainty_of_the_calculation": {"band gap": "0.06 eV"}}}, "run_times": {"this_calculation": ["G₀W₀@HSE06 quasiparticle energies with their ground state, 2 runs (28 atoms, 1,325 bands, 100 eV screening cutoff): 2.1 min (8 k-points) and 4.2 min (16 k-points) on 16 vCPUs (Intel Xeon).", "G₀W₀@r²SCAN quasiparticle energies with their ground state, 2 runs (28 atoms, 2 k-points): 30 s (1,325 bands, 100 eV screening cutoff) and 75 s (1,464 bands, 105 eV screening cutoff) on 4 vCPUs (AMD EPYC).", "G₀W₀@r²SCAN quasiparticle energies with their ground state (28 atoms, 2 k-points, 2,709 bands, 165 eV screening cutoff): 94 s on 16 vCPUs (Intel Xeon).", "G₀W₀@r²SCAN quasiparticle energies with their ground state (28 atoms, 2 k-points, 5,182 bands, 260 eV screening cutoff): 4.1 min on 60 vCPUs (Intel Xeon).", "r²SCAN single point with band energies (28 atoms, 16 k-points, bands at 2 k-points): 15 s on 4 vCPUs (Intel Xeon 6975P-C).", "r²SCAN+SOC single point with band energies (28 atoms, 16 k-points, with a search for the band edges over many further k-points): 21 s on 16 vCPUs (AMD EPYC).", "Together these used 6.4 vCPU-hours."]}}